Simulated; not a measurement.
{"material": "amorphous Si₀.₆Ta₀.₄O₁.₈₉N₀.₂₁ on GaN", "family": "amorphous insulators on GaN and silicon carbide", "design": {"channel": "GaN", "host": "Si", "guest": "Ta", "share": 0.4, "nitrogen": 0.1}, "what": "one periodic stack of amorphous Si₀.₆Ta₀.₄O₁.₈₉N₀.₂₁ and GaN(0001), with two interfaces", "formula": "Ga120Ta15H18N129O77Si22", "method": "Quenched from the melt with the learned potential PET-MAD, and partly relaxed in r²SCAN with the channel's inner planes held. The barriers use this stack's line-up, HSE06 edges for the channel, and dielectric-dependent PBE0 edges for the vibrating glass. The channel is two mirrored halves, whose backs are capped with hydrogen and face each other across a gap.", "check_against_measurements": {"summary": "Barriers for holes were compared with 18 photoemission values from three groups, mostly of simple oxides on GaN. A change of insulator within one group's values was 0.63 eV off, against 1.03 eV for predicting no change, but among the metal oxides alone it was hardly better than predicting no change. Barriers for electrons failed the same check (1.6 eV off, no better than no change), and oxynitrides, the interface's own dipole and the other properties are unchecked.", "properties": {"barrier for holes": {"bar": "missed, with an error in a change of 0.63 eV, where 0.5 was allowed and predicting no change gives 1.03", "least_change_taken_as_resolved": "0.65 eV"}}, "failed": {"barrier for electrons": "an error in a change of 1.63 eV, against a bar of 0.50 and 1.60 for predicting no change"}}, "known_limit": "Against 12 measured cases on GaN and SiC, ten of this method's conduction edges were within about 0.8 eV, as often high as low. MgO's was about 3 eV too low, and that of an oxide of Al and Ti 1.5 eV too high. So a change in the barrier for electrons between insulators was no better than predicting none.", "caveats": ["By our own rule, a cell is partly crystallised if its cations' strongest Bragg peak is over half a perfect crystal's. Glassy ones have 0.15 to 0.4 of it, and some lie between.", "The hybrid's gaps of these glasses can miss those of real films by about 2 eV either way. Silica's is 9.9 eV against a measured 8.9 (Afanas'ev and Stesmans, 2000), and MgO's barriers on GaN are 2.3 eV for holes and 0.1 for electrons, against a measured 1.2 and 2.8 (Supardan and colleagues, 2019)."], "against_photoemission": "This very pair wasn't compared. In the check's SiO₂ on GaN, the barrier for holes is within 0.1 eV of the median of 2 series of measurements (whose values span 1.2 eV). Nitrogen moves the valence edge, and this design may miss by another amount.", "quench_ps": 13.8, "partly_crystallised": false, "strongest_bragg_peak_of_the_cations": 0.29, "barriers_ev": {"electrons": 2.522, "holes": 0.626}, "r2scan_gap_at_one_k_point_ev": 0.651, "largest_force_left_ev_angstrom": 0.116, "structure_from_learned_potential": {"lattice_angstrom": [[9.567, 5.524, 0.0], [-9.567, 5.524, 0.0], [0.0, 0.0, 47.701]], "sites_fractional": [["Ga", 0.9964, 0.4989, 0.5911], ["Ga", 0.1807, 0.8438, 0.5948], ["Ga", 0.0084, 0.0009, 0.5853], ["Ga", 0.1716, 0.3416, 0.5874], ["Ga", 0.3306, 0.6657, 0.5842], ["Ga", 0.3258, 0.1566, 0.5853], ["Ga", 0.5069, 0.5023, 0.5854], ["Ga", 0.6597, 0.8349, 0.592], ["Ga", 0.5071, 0.0102, 0.5843], ["Ga", 0.6697, 0.3393, 0.5857], ["Ga", 0.8388, 0.6709, 0.5866], ["Ga", 0.8356, 0.1692, 0.5883], ["N", 0.162, 0.6673, 0.5768], ["N", 0.3359, 0.9973, 0.573], ["N", 0.1658, 0.1737, 0.5739], ["N", 0.3393, 0.5031, 0.5731], ["N", 0.4997, 0.8357, 0.574], ["N", 0.4943, 0.3293, 0.5743], ["N", 0.6704, 0.6739, 0.5754], ["N", 0.8343, 0.9975, 0.5774], ["N", 0.674, 0.1745, 0.5733], ["N", 0.8385, 0.505, 0.5738], ["N", 0.0117, 0.8371, 0.5753], ["N", 0.0028, 0.3367, 0.5755], ["Ga", 0.164, 0.6672, 0.5349], ["Ga", 0.3322, 0.9978, 0.5331], ["Ga", 0.1666, 0.1683, 0.5329], ["Ga", 0.3338, 0.5, 0.5327], ["Ga", 0.5006, 0.8335, 0.5333], ["Ga", 0.4992, 0.3325, 0.5331], ["Ga", 0.6678, 0.6689, 0.534], ["Ga", 0.8325, 0.999, 0.5346], ["Ga", 0.6679, 0.1679, 0.5329], ["Ga", 0.8352, 0.5009, 0.5335], ["Ga", 0.003, 0.8336, 0.5341], ["Ga", 0.0003, 0.3347, 0.5343], ["N", 0.0, 0.5, 0.5203], ["N", 0.1667, 0.8333, 0.5203], ["N", 0.0, 0.0, 0.5203], ["N", 0.1667, 0.3333, 0.5203], ["N", 0.3333, 0.6667, 0.5203], ["N", 0.3333, 0.1667, 0.5203], ["N", 0.5, 0.5, 0.5203], ["N", 0.6667, 0.8333, 0.5203], ["N", 0.5, 0.0, 0.5203], ["N", 0.6667, 0.3333, 0.5203], ["N", 0.8333, 0.6667, 0.5203], ["N", 0.8333, 0.1667, 0.5203], ["Ga", 0.0, 0.5, 0.4793], ["Ga", 0.1667, 0.8333, 0.4793], ["Ga", 0.0, 0.0, 0.4793], ["Ga", 0.1667, 0.3333, 0.4793], ["Ga", 0.3333, 0.6667, 0.4793], ["Ga", 0.3333, 0.1667, 0.4793], ["Ga", 0.5, 0.5, 0.4793], ["Ga", 0.6667, 0.8333, 0.4793], ["Ga", 0.5, 0.0, 0.4793], ["Ga", 0.6667, 0.3333, 0.4793], ["Ga", 0.8333, 0.6667, 0.4793], ["Ga", 0.8333, 0.1667, 0.4793], ["N", 0.1667, 0.6667, 0.4659], ["N", 0.3333, 1.0, 0.4659], ["N", 0.1667, 0.1667, 0.4659], ["N", 0.3333, 0.5, 0.4659], ["N", 0.5, 0.8333, 0.4659], ["N", 0.5, 0.3333, 0.4659], ["N", 0.6667, 0.6667, 0.4659], ["N", 0.8333, 1.0, 0.4659], ["N", 0.6667, 0.1667, 0.4659], ["N", 0.8333, 0.5, 0.4659], ["N", 0.0, 0.8333, 0.4659], ["N", 1.0, 0.3333, 0.4659], ["Ga", 0.1667, 0.6667, 0.4249], ["Ga", 0.3333, 1.0, 0.4249], ["Ga", 0.1667, 0.1667, 0.4249], ["Ga", 0.3333, 0.5, 0.4249], ["Ga", 0.5, 0.8333, 0.4249], ["Ga", 0.5, 0.3333, 0.4249], ["Ga", 0.6667, 0.6667, 0.4249], ["Ga", 0.8333, 1.0, 0.4249], ["Ga", 0.6667, 0.1667, 0.4249], ["Ga", 0.8333, 0.5, 0.4249], ["Ga", 0.0, 0.8333, 0.4249], ["Ga", 1.0, 0.3333, 0.4249], ["N", 0.0, 0.5, 0.4114], ["N", 0.1667, 0.8333, 0.4114], ["N", 0.0, 0.0, 0.4114], ["N", 0.1667, 0.3333, 0.4114], ["N", 0.3333, 0.6667, 0.4114], ["N", 0.3333, 0.1667, 0.4114], ["N", 0.5, 0.5, 0.4114], ["N", 0.6667, 0.8333, 0.4114], ["N", 0.5, 0.0, 0.4114], ["N", 0.6667, 0.3333, 0.4114], ["N", 0.8333, 0.6667, 0.4114], ["N", 0.8333, 0.1667, 0.4114], ["Ga", 0.0, 0.5, 0.3704], ["Ga", 0.1667, 0.8333, 0.3704], ["Ga", 0.0, 0.0, 0.3704], ["Ga", 0.1667, 0.3333, 0.3704], ["Ga", 0.3333, 0.6667, 0.3704], ["Ga", 0.3333, 0.1667, 0.3704], ["Ga", 0.5, 0.5, 0.3704], ["Ga", 0.6667, 0.8333, 0.3704], ["Ga", 0.5, 0.0, 0.3704], ["Ga", 0.6667, 0.3333, 0.3704], ["Ga", 0.8333, 0.6667, 0.3704], ["Ga", 0.8333, 0.1667, 0.3704], ["N", 0.1667, 0.6667, 0.357], ["N", 0.3333, 1.0, 0.357], ["N", 0.1667, 0.1667, 0.357], ["N", 0.3333, 0.5, 0.357], ["N", 0.5, 0.8333, 0.357], ["N", 0.5, 0.3333, 0.357], ["N", 0.6667, 0.6667, 0.357], ["N", 0.8333, 1.0, 0.357], ["N", 0.6667, 0.1667, 0.357], ["N", 0.8333, 0.5, 0.357], ["N", 0.0, 0.8333, 0.357], ["N", 1.0, 0.3333, 0.357], ["H", 0.3333, 1.0, 0.3356], ["H", 0.1667, 0.1667, 0.3356], ["H", 0.3333, 0.5, 0.3356], ["H", 0.5, 0.8333, 0.3356], ["H", 0.6667, 0.6667, 0.3356], ["H", 0.6667, 0.1667, 0.3356], ["H", 0.8333, 0.5, 0.3356], ["H", 0.0, 0.8333, 0.3356], ["H", 1.0, 0.3333, 0.3356], ["Ga", 0.0035, 0.503, 0.0031], ["Ga", 0.1656, 0.8308, 1.0], ["Ga", 0.0038, 0.0017, 0.999], ["Ga", 0.1548, 0.3268, 0.9967], ["Ga", 0.3295, 0.6685, 0.9959], ["Ga", 0.3329, 0.1715, 0.0004], ["Ga", 0.498, 0.5005, 0.0056], ["Ga", 0.6704, 0.8355, 0.0016], ["Ga", 0.5018, 0.0044, 0.0057], ["Ga", 0.676, 0.3459, 0.9985], ["Ga", 0.835, 0.6692, 0.0017], ["Ga", 0.8317, 0.1695, 0.9993], ["N", 0.1743, 0.6725, 0.0146], ["N", 0.3326, 0.0021, 0.0125], ["N", 0.166, 0.1695, 0.0133], ["N", 0.3275, 0.4984, 0.0105], ["N", 0.4995, 0.8345, 0.0127], ["N", 0.5046, 0.3367, 0.0134], ["N", 0.6654, 0.6658, 0.0147], ["N", 0.8364, 0.0034, 0.0126], ["N", 0.6655, 0.1743, 0.0135], ["N", 0.8374, 0.5054, 0.015], ["N", 0.0028, 0.8362, 0.0143], ["N", 0.9966, 0.3304, 0.0142], ["Ga", 0.1682, 0.668, 0.0547], ["Ga", 0.3315, 0.9998, 0.0548], ["Ga", 0.1657, 0.1672, 0.054], ["Ga", 0.33, 0.4994, 0.0538], ["Ga", 0.499, 0.8316, 0.0546], ["Ga", 0.5013, 0.3327, 0.0548], ["Ga", 0.6678, 0.6671, 0.0557], ["Ga", 0.835, 0.0014, 0.054], ["Ga", 0.6684, 0.1694, 0.0549], ["Ga", 0.8339, 0.5006, 0.0551], ["Ga", 0.0008, 0.8342, 0.0547], ["Ga", 0.9998, 0.3323, 0.0545], ["N", 0.0, 0.5, 0.0679], ["N", 0.1667, 0.8333, 0.0679], ["N", 0.0, 0.0, 0.0679], ["N", 0.1667, 0.3333, 0.0679], ["N", 0.3333, 0.6667, 0.0679], ["N", 0.3333, 0.1667, 0.0679], ["N", 0.5, 0.5, 0.0679], ["N", 0.6667, 0.8333, 0.0679], ["N", 0.5, 0.0, 0.0679], ["N", 0.6667, 0.3333, 0.0679], ["N", 0.8333, 0.6667, 0.0679], ["N", 0.8333, 0.1667, 0.0679], ["Ga", 0.0, 0.5, 0.1089], ["Ga", 0.1667, 0.8333, 0.1089], ["Ga", 0.0, 0.0, 0.1089], ["Ga", 0.1667, 0.3333, 0.1089], ["Ga", 0.3333, 0.6667, 0.1089], ["Ga", 0.3333, 0.1667, 0.1089], ["Ga", 0.5, 0.5, 0.1089], ["Ga", 0.6667, 0.8333, 0.1089], ["Ga", 0.5, 0.0, 0.1089], ["Ga", 0.6667, 0.3333, 0.1089], ["Ga", 0.8333, 0.6667, 0.1089], ["Ga", 0.8333, 0.1667, 0.1089], ["N", 0.1667, 0.6667, 0.1223], ["N", 0.3333, 1.0, 0.1223], ["N", 0.1667, 0.1667, 0.1223], ["N", 0.3333, 0.5, 0.1223], ["N", 0.5, 0.8333, 0.1223], ["N", 0.5, 0.3333, 0.1223], ["N", 0.6667, 0.6667, 0.1223], ["N", 0.8333, 1.0, 0.1223], ["N", 0.6667, 0.1667, 0.1223], ["N", 0.8333, 0.5, 0.1223], ["N", 0.0, 0.8333, 0.1223], ["N", 1.0, 0.3333, 0.1223], ["Ga", 0.1667, 0.6667, 0.1633], ["Ga", 0.3333, 1.0, 0.1633], ["Ga", 0.1667, 0.1667, 0.1633], ["Ga", 0.3333, 0.5, 0.1633], ["Ga", 0.5, 0.8333, 0.1633], ["Ga", 0.5, 0.3333, 0.1633], ["Ga", 0.6667, 0.6667, 0.1633], ["Ga", 0.8333, 1.0, 0.1633], ["Ga", 0.6667, 0.1667, 0.1633], ["Ga", 0.8333, 0.5, 0.1633], ["Ga", 0.0, 0.8333, 0.1633], ["Ga", 1.0, 0.3333, 0.1633], ["N", 0.0, 0.5, 0.1768], ["N", 0.1667, 0.8333, 0.1768], ["N", 0.0, 0.0, 0.1768], ["N", 0.1667, 0.3333, 0.1768], ["N", 0.3333, 0.6667, 0.1768], ["N", 0.3333, 0.1667, 0.1768], ["N", 0.5, 0.5, 0.1768], ["N", 0.6667, 0.8333, 0.1768], ["N", 0.5, 0.0, 0.1768], ["N", 0.6667, 0.3333, 0.1768], ["N", 0.8333, 0.6667, 0.1768], ["N", 0.8333, 0.1667, 0.1768], ["Ga", 0.0, 0.5, 0.2178], ["Ga", 0.1667, 0.8333, 0.2178], ["Ga", 0.0, 0.0, 0.2178], ["Ga", 0.1667, 0.3333, 0.2178], ["Ga", 0.3333, 0.6667, 0.2178], ["Ga", 0.3333, 0.1667, 0.2178], ["Ga", 0.5, 0.5, 0.2178], ["Ga", 0.6667, 0.8333, 0.2178], ["Ga", 0.5, 0.0, 0.2178], ["Ga", 0.6667, 0.3333, 0.2178], ["Ga", 0.8333, 0.6667, 0.2178], ["Ga", 0.8333, 0.1667, 0.2178], ["N", 0.1667, 0.6667, 0.2312], ["N", 0.3333, 1.0, 0.2312], ["N", 0.1667, 0.1667, 0.2312], ["N", 0.3333, 0.5, 0.2312], ["N", 0.5, 0.8333, 0.2312], ["N", 0.5, 0.3333, 0.2312], ["N", 0.6667, 0.6667, 0.2312], ["N", 0.8333, 1.0, 0.2312], ["N", 0.6667, 0.1667, 0.2312], ["N", 0.8333, 0.5, 0.2312], ["N", 0.0, 0.8333, 0.2312], ["N", 1.0, 0.3333, 0.2312], ["H", 0.3333, 1.0, 0.2526], ["H", 0.1667, 0.1667, 0.2526], ["H", 0.3333, 0.5, 0.2526], ["H", 0.5, 0.8333, 0.2526], ["H", 0.6667, 0.6667, 0.2526], ["H", 0.6667, 0.1667, 0.2526], ["H", 0.8333, 0.5, 0.2526], ["H", 0.0, 0.8333, 0.2526], ["H", 1.0, 0.3333, 0.2526], ["Ta", 0.1862, 0.8118, 0.679], ["N", 0.2543, 0.7046, 0.8182], ["O", 0.0439, 0.5134, 0.967], ["O", 0.6743, 0.86, 0.741], ["Ta", 0.4369, 0.8513, 0.6399], ["O", 0.2068, 0.7455, 0.9054], ["O", 0.1097, 0.7611, 0.7735], ["O", 0.5757, 0.9382, 0.9329], ["O", 0.6381, 0.0345, 0.8393], ["O", 0.7187, 0.5468, 0.9153], ["O", 0.9613, 0.6147, 0.9299], ["Si", 0.59, 0.3182, 0.6485], ["N", 0.3109, 0.6389, 0.8706], ["N", 0.1044, 0.4098, 0.8141], ["Ta", 0.6764, 0.1274, 0.9293], ["O", 0.5197, 0.1369, 0.9441], ["Si", 0.0485, 0.7477, 0.7424], ["O", 0.2137, 0.3835, 0.6252], ["Si", 0.3474, 0.5174, 0.6369], ["O", 0.2792, 0.0792, 0.9146], ["O", 0.3367, 0.6496, 0.6247], ["O", 0.6163, 0.7516, 0.8381], ["O", 0.8036, 0.3583, 0.9178], ["Si", 0.2722, 0.5017, 0.7466], ["O", 0.3933, 0.8599, 0.6768], ["Si", 0.553, 0.4842, 0.9125], ["O", 0.9659, 0.4595, 0.6299], ["O", 0.1602, 0.8424, 0.7178], ["N", 0.9166, 0.3669, 0.8646], ["O", 0.3395, 0.2059, 0.9637], ["Ta", 0.5033, 0.7642, 0.7635], ["O", 0.4179, 0.5523, 0.6685], ["Si", 0.006, 0.8588, 0.872], ["O", 0.5841, 0.6751, 0.7845], ["O", 0.4848, 0.3207, 0.9175], ["Ta", 0.4714, 0.3395, 0.8425], ["O", 0.4154, 0.6259, 0.7328], ["O", 0.13, 0.4758, 0.7317], ["O", 0.9932, 0.1024, 0.7522], ["Si", 0.5601, 0.6175, 0.8164], ["O", 0.8621, 0.6982, 0.6236], ["O", 0.7148, 0.6982, 0.6658], ["O", 0.2268, 0.104, 0.757], ["Si", 0.4038, 0.1813, 0.936], ["O", 0.929, 0.7963, 0.746], ["O", 0.3527, 0.8035, 0.763], ["Ta", 0.4819, 0.6535, 0.8673], ["O", 0.9599, 0.8381, 0.905], ["O", 0.8895, 0.9475, 0.7026], ["O", 0.5002, 0.5278, 0.6254], ["Si", 0.5677, 0.561, 0.6596], ["O", 0.0197, 0.9775, 0.9612], ["Si", 0.8, 0.4887, 0.9344], ["O", 0.7145, 0.4144, 0.9626], ["O", 0.1536, 0.8149, 0.9606], ["Ta", 0.9984, 0.819, 0.9429], ["O", 0.9733, 0.5898, 0.7302], ["Ta", 0.2442, 0.7676, 0.8629], ["Ta", 0.0263, 0.0944, 0.6759], ["Si", 0.1588, 0.1858, 0.7412], ["O", 0.5779, 0.7619, 0.8996], ["O", 0.8062, 0.1941, 0.803], ["O", 0.9353, 0.9404, 0.6493], ["O", 0.1267, 0.0217, 0.8703], ["Ta", 0.1521, 0.6184, 0.9355], ["O", 0.4921, 0.5515, 0.9343], ["Si", 0.9303, 0.988, 0.8299], ["O", 0.4313, 0.2144, 0.6374], ["O", 0.9227, 0.3958, 0.6919], ["N", 0.364, 0.2468, 0.8109], ["O", 0.2351, 0.8107, 0.6323], ["Si", 0.2612, 0.5504, 0.8134], ["O", 0.2542, 0.3477, 0.7484], ["Si", 0.0669, 0.2805, 0.9276], ["O", 0.9728, 0.1352, 0.8447], ["O", 0.8993, 0.1999, 0.9138], ["O", 0.3096, 0.5682, 0.7785], ["O", 0.5216, 0.5053, 0.8796], ["O", 0.6778, 0.3985, 0.6214], ["O", 0.3156, 0.9607, 0.7999], ["O", 0.6335, 0.1221, 0.8901], ["Si", 0.9307, 0.3555, 0.8983], ["O", 0.9548, 0.2066, 0.6708], ["Si", 0.8758, 0.7718, 0.6527], ["O", 0.5009, 0.0212, 0.6228], ["O", 0.061, 0.7597, 0.8602], ["Si", 0.7024, 0.0283, 0.8091], ["N", 0.0937, 0.4412, 0.9151], ["O", 0.7765, 0.1592, 0.9632], ["O", 0.6569, 0.798, 0.9645], ["Si", 0.0407, 0.517, 0.7106], ["N", 0.3362, 0.6798, 0.9556], ["Ta", 0.8673, 0.3105, 0.6542], ["O", 0.6766, 0.2543, 0.6633], ["O", 0.3296, 0.2609, 0.8701], ["Si", 0.5507, 0.0822, 0.8601], ["Si", 0.2572, 0.7979, 0.7899], ["O", 0.8206, 0.1769, 0.6258], ["O", 0.8893, 0.8589, 0.8511], ["Si", 0.2714, 0.1045, 0.6452], ["Ta", 0.5193, 0.7421, 0.938], ["O", 0.1461, 0.1619, 0.7081], ["O", 0.1878, 0.184, 0.6536], ["N", 0.3873, 0.9481, 0.862], ["N", 0.3925, 0.5292, 0.8284], ["O", 0.8057, 0.9593, 0.8082], ["O", 0.1486, 0.6279, 0.6876], ["O", 0.5559, 0.2309, 0.8496], ["O", 0.0971, 0.278, 0.9603], ["O", 0.1426, 0.2154, 0.9089], ["O", 0.5991, 0.8381, 0.6287], ["O", 0.0595, 0.0042, 0.8099], ["Ta", 0.8634, 0.9208, 0.7398], ["Ta", 0.2407, 0.078, 0.796], ["O", 0.5764, 0.427, 0.6696], ["O", 0.9943, 0.7586, 0.6707], ["O", 0.2552, 0.0084, 0.6712], ["O", 0.587, 0.9342, 0.7862], ["Ta", 0.9463, 0.2863, 0.8325], ["Si", 0.2188, 0.1466, 0.8915], ["O", 0.202, 0.0303, 0.6152], ["O", 0.8425, 0.6997, 0.9638], ["O", 0.6167, 0.5106, 0.824]]}, "structure_after_r2scan": {"lattice_angstrom": [[9.567, 5.524, 0.0], [-9.567, 5.524, 0.0], [0.0, 0.0, 47.701]], "sites_fractional": [["Ga", 0.9934, 0.4937, 0.5918], ["Ga", 0.1777, 0.8355, 0.5904], ["Ga", 0.0142, 0.0012, 0.5877], ["Ga", 0.1709, 0.3392, 0.5873], ["Ga", 0.3282, 0.6634, 0.5854], ["Ga", 0.3227, 0.1567, 0.5864], ["Ga", 0.5059, 0.502, 0.5857], ["Ga", 0.6568, 0.8342, 0.5931], ["Ga", 0.5053, 0.0091, 0.5858], ["Ga", 0.6682, 0.3345, 0.587], ["Ga", 0.8381, 0.6701, 0.5879], ["Ga", 0.8347, 0.1659, 0.5888], ["N", 0.1584, 0.6584, 0.5753], ["N", 0.3358, 0.0005, 0.5732], ["N", 0.1662, 0.1735, 0.5732], ["N", 0.3391, 0.5028, 0.5733], ["N", 0.4965, 0.8344, 0.5744], ["N", 0.4949, 0.3284, 0.5754], ["N", 0.6702, 0.6735, 0.576], ["N", 0.8359, 0.9949, 0.5782], ["N", 0.6727, 0.1713, 0.5735], ["N", 0.8346, 0.5018, 0.5749], ["N", 0.0091, 0.8342, 0.5751], ["N", 0.0014, 0.3337, 0.5756], ["Ga", 0.164, 0.665, 0.5344], ["Ga", 0.3331, 0.9991, 0.5331], ["Ga", 0.1662, 0.1679, 0.5329], ["Ga", 0.3337, 0.5002, 0.5329], ["Ga", 0.5001, 0.8335, 0.5337], ["Ga", 0.4992, 0.3322, 0.5337], ["Ga", 0.668, 0.6693, 0.5344], ["Ga", 0.8331, 0.9987, 0.5353], ["Ga", 0.6677, 0.1674, 0.5332], ["Ga", 0.8348, 0.5006, 0.5341], ["Ga", 0.0019, 0.8334, 0.5341], ["Ga", 0.0, 0.3341, 0.5345], ["N", 0.0, 0.5, 0.5203], ["N", 0.1667, 0.8333, 0.5203], ["N", 0.0, 0.0, 0.5203], ["N", 0.1667, 0.3333, 0.5203], ["N", 0.3333, 0.6667, 0.5203], ["N", 0.3333, 0.1667, 0.5203], ["N", 0.5, 0.5, 0.5203], ["N", 0.6667, 0.8333, 0.5203], ["N", 0.5, 0.0, 0.5203], ["N", 0.6667, 0.3333, 0.5203], ["N", 0.8333, 0.6667, 0.5203], ["N", 0.8333, 0.1667, 0.5203], ["Ga", 0.0, 0.5, 0.4793], ["Ga", 0.1667, 0.8333, 0.4793], ["Ga", 0.0, 0.0, 0.4793], ["Ga", 0.1667, 0.3333, 0.4793], ["Ga", 0.3333, 0.6667, 0.4793], ["Ga", 0.3333, 0.1667, 0.4793], ["Ga", 0.5, 0.5, 0.4793], ["Ga", 0.6667, 0.8333, 0.4793], ["Ga", 0.5, 0.0, 0.4793], ["Ga", 0.6667, 0.3333, 0.4793], ["Ga", 0.8333, 0.6667, 0.4793], ["Ga", 0.8333, 0.1667, 0.4793], ["N", 0.1667, 0.6667, 0.4659], ["N", 0.3333, 1.0, 0.4659], ["N", 0.1667, 0.1667, 0.4659], ["N", 0.3333, 0.5, 0.4659], ["N", 0.5, 0.8333, 0.4659], ["N", 0.5, 0.3333, 0.4659], ["N", 0.6667, 0.6667, 0.4659], ["N", 0.8333, 1.0, 0.4659], ["N", 0.6667, 0.1667, 0.4659], ["N", 0.8333, 0.5, 0.4659], ["N", 0.0, 0.8333, 0.4659], ["N", 1.0, 0.3333, 0.4659], ["Ga", 0.1667, 0.6667, 0.4249], ["Ga", 0.3333, 1.0, 0.4249], ["Ga", 0.1667, 0.1667, 0.4249], ["Ga", 0.3333, 0.5, 0.4249], ["Ga", 0.5, 0.8333, 0.4249], ["Ga", 0.5, 0.3333, 0.4249], ["Ga", 0.6667, 0.6667, 0.4249], ["Ga", 0.8333, 1.0, 0.4249], ["Ga", 0.6667, 0.1667, 0.4249], ["Ga", 0.8333, 0.5, 0.4249], ["Ga", 0.0, 0.8333, 0.4249], ["Ga", 1.0, 0.3333, 0.4249], ["N", 0.0, 0.5, 0.4114], ["N", 0.1667, 0.8333, 0.4114], ["N", 0.0, 0.0, 0.4114], ["N", 0.1667, 0.3333, 0.4114], ["N", 0.3333, 0.6667, 0.4114], ["N", 0.3333, 0.1667, 0.4114], ["N", 0.5, 0.5, 0.4114], ["N", 0.6667, 0.8333, 0.4114], ["N", 0.5, 0.0, 0.4114], ["N", 0.6667, 0.3333, 0.4114], ["N", 0.8333, 0.6667, 0.4114], ["N", 0.8333, 0.1667, 0.4114], ["Ga", 0.0, 0.5, 0.3704], ["Ga", 0.1667, 0.8333, 0.3704], ["Ga", 0.0, 0.0, 0.3704], ["Ga", 0.1667, 0.3333, 0.3704], ["Ga", 0.3333, 0.6667, 0.3704], ["Ga", 0.3333, 0.1667, 0.3704], ["Ga", 0.5, 0.5, 0.3704], ["Ga", 0.6667, 0.8333, 0.3704], ["Ga", 0.5, 0.0, 0.3704], ["Ga", 0.6667, 0.3333, 0.3704], ["Ga", 0.8333, 0.6667, 0.3704], ["Ga", 0.8333, 0.1667, 0.3704], ["N", 0.1667, 0.6667, 0.357], ["N", 0.3333, 1.0, 0.357], ["N", 0.1667, 0.1667, 0.357], ["N", 0.3333, 0.5, 0.357], ["N", 0.5, 0.8333, 0.357], ["N", 0.5, 0.3333, 0.357], ["N", 0.6667, 0.6667, 0.357], ["N", 0.8333, 1.0, 0.357], ["N", 0.6667, 0.1667, 0.357], ["N", 0.8333, 0.5, 0.357], ["N", 0.0, 0.8333, 0.357], ["N", 1.0, 0.3333, 0.357], ["H", 0.3333, 1.0, 0.3356], ["H", 0.1667, 0.1667, 0.3356], ["H", 0.3333, 0.5, 0.3356], ["H", 0.5, 0.8333, 0.3356], ["H", 0.6667, 0.6667, 0.3356], ["H", 0.6667, 0.1667, 0.3356], ["H", 0.8333, 0.5, 0.3356], ["H", 0.0, 0.8333, 0.3356], ["H", 1.0, 0.3333, 0.3356], ["Ga", 0.0049, 0.5015, 0.0019], ["Ga", 0.1643, 0.8282, 0.0004], ["Ga", 0.0032, 0.9967, 0.9969], ["Ga", 0.1481, 0.3215, 0.9963], ["Ga", 0.3245, 0.6638, 0.9944], ["Ga", 0.3304, 0.1683, 0.0009], ["Ga", 0.4969, 0.4987, 0.0038], ["Ga", 0.667, 0.8317, 0.0011], ["Ga", 0.5019, 0.0047, 0.003], ["Ga", 0.6728, 0.3411, 0.9999], ["Ga", 0.8343, 0.6678, 0.0014], ["Ga", 0.8287, 0.1635, 0.9988], ["N", 0.1731, 0.6695, 0.0148], ["N", 0.3324, 0.0002, 0.0127], ["N", 0.1623, 0.1654, 0.0129], ["N", 0.3246, 0.4944, 0.0098], ["N", 0.4971, 0.833, 0.0118], ["N", 0.5018, 0.3348, 0.0136], ["N", 0.6641, 0.6628, 0.0148], ["N", 0.8357, 0.9984, 0.012], ["N", 0.6646, 0.1713, 0.0141], ["N", 0.8387, 0.5036, 0.0143], ["N", 0.0015, 0.834, 0.0144], ["N", 0.9919, 0.3266, 0.0141], ["Ga", 0.1682, 0.6675, 0.0545], ["Ga", 0.3323, 0.9995, 0.0543], ["Ga", 0.1646, 0.1663, 0.0535], ["Ga", 0.3296, 0.499, 0.0531], ["Ga", 0.4985, 0.832, 0.0537], ["Ga", 0.5007, 0.333, 0.0547], ["Ga", 0.6673, 0.6665, 0.0553], ["Ga", 0.8353, 0.0006, 0.0534], ["Ga", 0.6675, 0.1681, 0.0547], ["Ga", 0.8348, 0.5008, 0.0546], ["Ga", 0.0006, 0.8343, 0.0544], ["Ga", 0.9989, 0.3319, 0.0542], ["N", 0.0, 0.5, 0.0679], ["N", 0.1667, 0.8333, 0.0679], ["N", 0.0, 0.0, 0.0679], ["N", 0.1667, 0.3333, 0.0679], ["N", 0.3333, 0.6667, 0.0679], ["N", 0.3333, 0.1667, 0.0679], ["N", 0.5, 0.5, 0.0679], ["N", 0.6667, 0.8333, 0.0679], ["N", 0.5, 0.0, 0.0679], ["N", 0.6667, 0.3333, 0.0679], ["N", 0.8333, 0.6667, 0.0679], ["N", 0.8333, 0.1667, 0.0679], ["Ga", 0.0, 0.5, 0.1089], ["Ga", 0.1667, 0.8333, 0.1089], ["Ga", 0.0, 0.0, 0.1089], ["Ga", 0.1667, 0.3333, 0.1089], ["Ga", 0.3333, 0.6667, 0.1089], ["Ga", 0.3333, 0.1667, 0.1089], ["Ga", 0.5, 0.5, 0.1089], ["Ga", 0.6667, 0.8333, 0.1089], ["Ga", 0.5, 0.0, 0.1089], ["Ga", 0.6667, 0.3333, 0.1089], ["Ga", 0.8333, 0.6667, 0.1089], ["Ga", 0.8333, 0.1667, 0.1089], ["N", 0.1667, 0.6667, 0.1223], ["N", 0.3333, 1.0, 0.1223], ["N", 0.1667, 0.1667, 0.1223], ["N", 0.3333, 0.5, 0.1223], ["N", 0.5, 0.8333, 0.1223], ["N", 0.5, 0.3333, 0.1223], ["N", 0.6667, 0.6667, 0.1223], ["N", 0.8333, 1.0, 0.1223], ["N", 0.6667, 0.1667, 0.1223], ["N", 0.8333, 0.5, 0.1223], ["N", 0.0, 0.8333, 0.1223], ["N", 1.0, 0.3333, 0.1223], ["Ga", 0.1667, 0.6667, 0.1633], ["Ga", 0.3333, 1.0, 0.1633], ["Ga", 0.1667, 0.1667, 0.1633], ["Ga", 0.3333, 0.5, 0.1633], ["Ga", 0.5, 0.8333, 0.1633], ["Ga", 0.5, 0.3333, 0.1633], ["Ga", 0.6667, 0.6667, 0.1633], ["Ga", 0.8333, 1.0, 0.1633], ["Ga", 0.6667, 0.1667, 0.1633], ["Ga", 0.8333, 0.5, 0.1633], ["Ga", 0.0, 0.8333, 0.1633], ["Ga", 1.0, 0.3333, 0.1633], ["N", 0.0, 0.5, 0.1768], ["N", 0.1667, 0.8333, 0.1768], ["N", 0.0, 0.0, 0.1768], ["N", 0.1667, 0.3333, 0.1768], ["N", 0.3333, 0.6667, 0.1768], ["N", 0.3333, 0.1667, 0.1768], ["N", 0.5, 0.5, 0.1768], ["N", 0.6667, 0.8333, 0.1768], ["N", 0.5, 0.0, 0.1768], ["N", 0.6667, 0.3333, 0.1768], ["N", 0.8333, 0.6667, 0.1768], ["N", 0.8333, 0.1667, 0.1768], ["Ga", 0.0, 0.5, 0.2178], ["Ga", 0.1667, 0.8333, 0.2178], ["Ga", 0.0, 0.0, 0.2178], ["Ga", 0.1667, 0.3333, 0.2178], ["Ga", 0.3333, 0.6667, 0.2178], ["Ga", 0.3333, 0.1667, 0.2178], ["Ga", 0.5, 0.5, 0.2178], ["Ga", 0.6667, 0.8333, 0.2178], ["Ga", 0.5, 0.0, 0.2178], ["Ga", 0.6667, 0.3333, 0.2178], ["Ga", 0.8333, 0.6667, 0.2178], ["Ga", 0.8333, 0.1667, 0.2178], ["N", 0.1667, 0.6667, 0.2312], ["N", 0.3333, 1.0, 0.2312], ["N", 0.1667, 0.1667, 0.2312], ["N", 0.3333, 0.5, 0.2312], ["N", 0.5, 0.8333, 0.2312], ["N", 0.5, 0.3333, 0.2312], ["N", 0.6667, 0.6667, 0.2312], ["N", 0.8333, 1.0, 0.2312], ["N", 0.6667, 0.1667, 0.2312], ["N", 0.8333, 0.5, 0.2312], ["N", 0.0, 0.8333, 0.2312], ["N", 1.0, 0.3333, 0.2312], ["H", 0.3333, 1.0, 0.2526], ["H", 0.1667, 0.1667, 0.2526], ["H", 0.3333, 0.5, 0.2526], ["H", 0.5, 0.8333, 0.2526], ["H", 0.6667, 0.6667, 0.2526], ["H", 0.6667, 0.1667, 0.2526], ["H", 0.8333, 0.5, 0.2526], ["H", 0.0, 0.8333, 0.2526], ["H", 1.0, 0.3333, 0.2526], ["Ta", 0.1711, 0.806, 0.688], ["N", 0.2244, 0.6719, 0.8238], ["O", 0.0762, 0.5049, 0.9679], ["O", 0.6365, 0.8281, 0.7439], ["Ta", 0.4228, 0.8469, 0.64], ["O", 0.1575, 0.7424, 0.9095], ["O", 0.0707, 0.7312, 0.7795], ["O", 0.5726, 0.9082, 0.9286], ["O", 0.601, 0.0027, 0.8415], ["O", 0.7026, 0.517, 0.9156], ["O", 0.948, 0.5767, 0.9339], ["Si", 0.5716, 0.2876, 0.6509], ["N", 0.3008, 0.6381, 0.8872], ["N", 0.0709, 0.3703, 0.8158], ["Ta", 0.6544, 0.0961, 0.9296], ["O", 0.4894, 0.0898, 0.9467], ["Si", 0.016, 0.7254, 0.7481], ["O", 0.2186, 0.3696, 0.625], ["Si", 0.3458, 0.5078, 0.6373], ["O", 0.2549, 0.0473, 0.9165], ["O", 0.3297, 0.6372, 0.6256], ["O", 0.576, 0.7242, 0.8422], ["O", 0.7824, 0.3267, 0.9192], ["Si", 0.2337, 0.472, 0.7503], ["O", 0.3671, 0.8497, 0.6769], ["Si", 0.5353, 0.4495, 0.9142], ["O", 0.9636, 0.4509, 0.6302], ["O", 0.1398, 0.833, 0.7254], ["N", 0.8912, 0.3428, 0.8658], ["O", 0.3282, 0.1891, 0.9639], ["Ta", 0.4635, 0.7342, 0.7671], ["O", 0.4125, 0.5362, 0.669], ["Si", 0.9735, 0.8259, 0.8731], ["O", 0.5417, 0.6474, 0.7889], ["O", 0.4756, 0.285, 0.9181], ["Ta", 0.4386, 0.31, 0.8444], ["O", 0.3748, 0.5959, 0.736], ["O", 0.0923, 0.4456, 0.7343], ["O", 0.9541, 0.0737, 0.7549], ["Si", 0.5202, 0.59, 0.8208], ["O", 0.8625, 0.6878, 0.6253], ["O", 0.7083, 0.6794, 0.6671], ["O", 0.189, 0.0731, 0.76], ["Si", 0.3855, 0.1486, 0.9371], ["O", 0.8968, 0.7737, 0.749], ["O", 0.3097, 0.7699, 0.7678], ["Ta", 0.4491, 0.621, 0.8724], ["O", 0.9269, 0.7953, 0.9056], ["O", 0.8561, 0.9297, 0.7045], ["O", 0.5008, 0.5201, 0.6259], ["Si", 0.5614, 0.5436, 0.6603], ["O", 0.0168, 0.9515, 0.9601], ["Si", 0.7832, 0.4602, 0.9353], ["O", 0.6962, 0.3868, 0.9632], ["O", 0.1528, 0.7969, 0.9624], ["Ta", 0.9998, 0.7928, 0.9417], ["O", 0.95, 0.5744, 0.7331], ["Ta", 0.2183, 0.7453, 0.8682], ["Ta", 0.9975, 0.079, 0.6788], ["Si", 0.1214, 0.1564, 0.745], ["O", 0.5864, 0.7203, 0.9001], ["O", 0.7687, 0.1641, 0.8049], ["O", 0.9252, 0.9243, 0.652], ["O", 0.0903, 0.9904, 0.8729], ["Ta", 0.1512, 0.5971, 0.9329], ["O", 0.4779, 0.5153, 0.9375], ["Si", 0.8921, 0.9553, 0.8322], ["O", 0.4106, 0.197, 0.6393], ["O", 0.9067, 0.398, 0.6908], ["N", 0.3255, 0.2176, 0.8133], ["O", 0.2496, 0.8142, 0.6243], ["Si", 0.2233, 0.515, 0.8172], ["O", 0.215, 0.318, 0.7524], ["Si", 0.0392, 0.2473, 0.9291], ["O", 0.9305, 0.0995, 0.8479], ["O", 0.8733, 0.1668, 0.9146], ["O", 0.2725, 0.5377, 0.7822], ["O", 0.4867, 0.467, 0.8824], ["O", 0.6765, 0.3596, 0.6248], ["O", 0.2801, 0.9294, 0.8051], ["O", 0.6027, 0.1028, 0.8913], ["Si", 0.9071, 0.3246, 0.8991], ["O", 0.9298, 0.1959, 0.6731], ["Si", 0.8706, 0.7569, 0.6549], ["O", 0.5081, 0.0235, 0.6242], ["O", 0.0385, 0.7362, 0.8604], ["Si", 0.6667, 0.9993, 0.8113], ["N", 0.0683, 0.4066, 0.916], ["O", 0.7457, 0.1215, 0.9645], ["O", 0.6461, 0.7754, 0.9649], ["Si", 0.0177, 0.5029, 0.7132], ["N", 0.3367, 0.6706, 0.954], ["Ta", 0.8476, 0.3014, 0.6543], ["O", 0.6535, 0.2233, 0.6675], ["O", 0.3006, 0.2247, 0.8723], ["Si", 0.5183, 0.0567, 0.8619], ["Si", 0.2208, 0.766, 0.7958], ["O", 0.8135, 0.1688, 0.6262], ["O", 0.8551, 0.8237, 0.8523], ["Si", 0.2459, 0.0935, 0.6466], ["Ta", 0.515, 0.7136, 0.9373], ["O", 0.1129, 0.1367, 0.7114], ["O", 0.167, 0.1722, 0.6582], ["N", 0.3533, 0.9249, 0.8653], ["N", 0.3534, 0.4992, 0.8341], ["O", 0.767, 0.9265, 0.8104], ["O", 0.1399, 0.6237, 0.6934], ["O", 0.5252, 0.2022, 0.8497], ["O", 0.0587, 0.2393, 0.9624], ["O", 0.1198, 0.1845, 0.9117], ["O", 0.5872, 0.8298, 0.629], ["O", 0.0233, 0.9768, 0.8123], ["Ta", 0.8256, 0.8937, 0.7418], ["Ta", 0.2048, 0.046, 0.7991], ["O", 0.5673, 0.4081, 0.67], ["O", 0.9826, 0.7413, 0.6749], ["O", 0.2264, 0.9839, 0.6704], ["O", 0.5494, 0.9066, 0.7885], ["Ta", 0.9115, 0.2532, 0.8343], ["Si", 0.1904, 0.1124, 0.8938], ["O", 0.1804, 0.0335, 0.6154], ["O", 0.8414, 0.6811, 0.9635], ["O", 0.5798, 0.4842, 0.8265]]}, "definitions": "The barrier for holes is the channel's valence edge less the insulator's, and that for electrons is the insulator's conduction edge less the channel's. By our own rule, the glass's valence edge passes over one filled level for every 20 anions, which in oxides usually puts it 0.2 to 0.7 eV under the highest, and with nitrogen can put it further. Its conduction edge passes over up to as many empty levels that are spread over fewer than ten atoms.", "run_times": ["r²SCAN and HSE06 on the channel's crystal (4 atoms): 11 s on 16 vCPUs (Intel Xeon).", "melt, quench and vibrations of the glass with PET-MAD, 6 runs (108 atoms): 1,920 to 2,164 s each on 4 vCPUs (AMD EPYC).", "r²SCAN relaxation of the glass in the DFT code, 6 runs (108 atoms): 183 to 544 s each on 16 vCPUs (AMD EPYC, Intel Xeon).", "levels of the glass in the DFT code, once with HSE06 and twice with dielectric-dependent PBE0, 6 runs (108 atoms): 189 to 518 s each on 16 vCPUs (AMD EPYC, Intel Xeon).", "melt and quench of the insulator on the channel with PET-MAD, 10 runs (291 atoms): 767 to 2,018 s each on 16 vCPUs (AMD EPYC, Intel Xeon).", "r²SCAN relaxation of the stack in the DFT code, 10 runs (381 atoms): 426 to 1,284 s each on 16 vCPUs (AMD EPYC, Intel Xeon)."]}